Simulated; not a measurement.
{"formula": "Y3Pt9GaB2", "space_group": "P-3m1", "property": "optical response and colour of a metal", "method": {"name": "r²SCAN", "program": "dft", "known_error": "In our tests on 21 metals, its reflectance near 633 nm missed the measured one by 4 percentage points in the median, but by 19 to 28 in copper, TiN and AuAl₂, and in an earlier test by 38 in VN."}, "notes": ["The spectrum is that of independent particles, without local fields or spin–orbit coupling. The free electrons' damping isn't calculated, but taken as 0.1 eV. The transitions between bands are smeared by 0.1 eV, and their lifetimes, which would smooth peaks and dips, are left out.", "A reflectance is a flat surface's at normal incidence, and the colour is that of its mirror reflection in daylight. They and ε are means over polarisations. The film is free-standing and has that mean ε, and the sunlight is AM1.5G. The sphere is far smaller than the wavelength, and a value for a range is a mean over photon energy.", "The lowest plasmon is taken as the first energy at which ε₁ rises through zero with an ε₂ under 2, or under 5 if that zero is sharp."], "values": {"unscreened_plasma_energy_of_free_electrons_eV": 2.13, "least_unscreened_plasma_energy_over_polarisations_eV": 1.99, "polarisation_of_plasmon_and_onset": "along c", "lowest_plasmon_eV": null, "interband_onset_eV": null, "reflectance_percent": {"450 nm": 50, "550 nm": 57, "633 nm": 57, "650 nm": 56}, "permittivity_at_633_nm": {"ε1": 2.9, "ε2": 27}, "interband_ε2": {"0.5 eV": 16, "0.75 eV": 35, "1 eV": 48, "1.25 eV": 38, "1.5 eV": 29, "2 eV": 27, "3 eV": 13, "5 eV": 7.8}, "colour_CIELAB": {"L*": 80, "a*": -2, "b*": 6, "C*": 7}, "sunlight_absorbed_by_an_opaque_piece_percent": 43, "daylight_through_a_10_nm_film_percent": 20, "width_of_hyperbolic_range_eV": 0.0, "absorption_of_a_small_sphere_in_water_um2_per_um3": {"400 to 700 nm": 15, "700 to 1350 nm": 3.7}, "mean_interband_ε2_from_800_to_2500_nm": 36}, "structure": {"cell": {"a": 5.686, "c": 9.157}, "sites": [["Y", "1a", 0, 0, 0], ["Y", "2d", "1/3", "2/3", 0.3949], ["Pt", "3e", 0.5, 0, 0], ["Pt", "6i", 0.1649, 0.8351, 0.7114], ["Ga", "1b", 0, 0, 0.5], ["B", "2d", "1/3", "2/3", 0.8502]], "relaxed_in": "r²SCAN", "starting_structure": "a calculated one from the Alexandria database"}, "ground_state": {"method": "r²SCAN", "program": "dft", "energy_above_hull_meV_per_atom": 82, "magnetic_order": "none"}, "notes_on_the_results": {"notes": ["The free electrons' plasma energy is 2.13 eV (2.0 across c and 2.4 along c). The plasmon is given for light polarised along c, where the crystal conducts best. That polarisation's ε₁ first rises through zero at 0.28 eV, but with an ε₂ of 43 that is too damped to count as a plasmon. That polarisation has no plasmon up to 24 eV.", "Up to 8 eV, the mean ε₂ of the transitions between bands has a local peak of 50 at 1.0 eV. For light polarised along c, the ε₂ of the transitions between bands is already over 1 at 0.3 eV, the lowest energy that is looked at, so no onset is given.", "At 633 nm, by axis, ε is 5.9 + 27i across c and −3.2 + 27i along c. Depending on the polarisation, it reflects 55% across c and 60% along c, a contrast of 5 points.", "The absorption of a small sphere of it in water has no strong, clear peak between 0.5 and 5 eV, but rises to 54 μm² per μm³ by 5 eV. The sphere's plasmon needs ε₁ near −3.5 and a small ε₂.", "From 1.14 eV to 2.19 eV, ε₁ is negative for one polarisation and positive for another, and that is the widest of several such stretches. But to count as hyperbolic it has to be larger in size than ε₂ in both, and no such range is 0.05 eV wide. Within that stretch it comes nearest at 1.32 eV, where ε is 12 + 31i across c and −8.8 + 40i along c."]}, "run_times": {"this_property": ["r²SCAN single point with independent-particle optics (15 atoms, 288 k-points, 244 bands, k·p interpolation between the k-points): 5.6 min on 4 vCPUs (Intel Xeon)."]}}